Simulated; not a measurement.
{"formula": "PbCeAg2Cl8", "space_group": "P2/m", "property": "band gap", "method": {"name": "HSE06, without phonons or spin–orbit coupling, but for the values that name the coupling", "program": "dft", "known_error": "In our three tests on gaps that end in an empty f level, HSE06 without spin–orbit coupling lay 0 to 1.1 eV above the measured optical gap."}, "notes": ["The change that spin–orbit coupling makes to the gap is from HSE06 made self-consistent with it.", "In our tests on five halides of Tl or Pb, HSE06's gap with the coupling was 0.4 to 1.0 eV narrower than the measured one.", "Coordinates of k are in the reciprocal axes of the conventional cell."], "values": {"band_gap_eV": 1.15, "gap_type": "indirect, but nearly direct", "valence_top_at": "zone-boundary point k = (0, 0.5, 0.5)", "conduction_bottom_at": "zone-boundary point k = (0, 0, 0.5)", "least_direct_gap_eV": 1.18, "least_direct_gap_at": "zone-boundary point k = (0, 0.5, 0.5)", "band_gap_with_spin_orbit_eV": 1.01, "least_direct_gap_with_spin_orbit_eV": 1.03}, "structure": {"cell": {"a": 6.16, "b": 8.361, "c": 6.378, "beta": 91.68}, "sites": [["Ag", "2i", 0, 0.2444, 0], ["Pb", "1g", 0.5, 0, 0.5], ["Ce", "1h", 0.5, 0.5, 0.5], ["Cl", "2m", 0.2352, 0, 0.1399], ["Cl", "2n", 0.2383, 0.5, 0.1644], ["Cl", "4o", 0.2563, 0.271, 0.6585]], "relaxed_in": "r²SCAN+rVV10", "starting_structure": "a calculated one from the Alexandria database"}, "ground_state": {"method": "r²SCAN+rVV10", "program": "dft", "energy_above_hull_meV_per_atom": 53, "band_gap_eV": 0.31, "band_gap_with_spin_orbit_eV": 0.23, "magnetic_order": "none"}, "notes_on_the_results": {"notes": ["The coupling changes the ground state's gap by at most a third, and on average narrows its direct gaps by under a third of the least one, so the bands are taken not to be inverted by it.", "The remaining notes are on the crystal's structure and ground state.", "The crystal's relaxation began in space group P-1 with 12 atoms in the primitive cell, and ended within 0.03 Å of the higher symmetry of space group P2/m."]}, "run_times": {"this_property": ["HSE06 single point with band energies (12 atoms, 48 k-points, bands at 4 k-points): 2.4 min on 32 vCPUs (Intel Xeon).", "HSE06 single point with band energies, 3 runs (12 atoms): from 1.8 min (36 k-points, bands at 1 k-point) to 4.8 min (36 k-points, bands at 6 k-points) on 16 vCPUs, summing to 8.6 min.", "HSE06+SOC single point with band energies, 2 runs (12 atoms, 36 k-points): 8.8 min (bands at 1 k-point) and 15 min (bands at 3 k-points) on 32 vCPUs.", "Together these used 16 vCPU-hours."]}}